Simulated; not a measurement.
{"material": "C2/c Nb₂O₅(100) on Fm-3m Pt(111)", "what": "A dielectric film's permittivity, and the inverse capacitance of its ideal interface, calculated in r²SCAN+rVV10", "check_against_measurements": "The interface capacitance from this method failed its check against measurements, so it is only an ideal, abrupt interface's and shouldn't be taken for a real device's. On six measured capacitors it did worse than guessing, being about 60 m²/F too low for two of amorphous Al₂O₃, for which sapphire stood in, and from 7 too low to 9 too high for the others. The permittivities were far better than guessing, but also missed the bars that were set beforehand: the static one through a few crystals with soft modes, and the electronic one narrowly.", "cell": {"method": "Both lattices are from r²SCAN+rVV10 in VASP, and the electrode is strained to fit the film. This is the pair's smallest fit, whose faces needn't be those that would grow. The learned potential PET-MAD, with D3's dispersion, relaxed 32 placings and chose the endings and how the two lie. r²SCAN+rVV10 in our DFT code then relaxed the stack to 0.01 eV/Å, within any symmetry that it nearly had, and with the electrode's last 3 Å held where that potential left it. The DFT runs have no spin. It wasn't searched for unstable modes, and nothing tests whether the two would react.", "film": {"bulk_lattice_lengths_A": [12.77, 4.868, 5.545], "atoms": 56, "thickness_between_outer_atoms_A": 23.6, "plane_at_the_interface_before_relaxing": "2 O"}, "electrode": {"bulk_lattice_lengths_A": [3.935, 3.935, 3.935], "atoms": 20, "thickness_between_outer_atoms_A": 9.1, "plane_at_the_interface_before_relaxing": "4 Pt", "strain_in_the_plane": "+1.0% and −0.4%"}, "shortest_distance_across": "2.08 Å, from the electrode's Pt to the film's O"}, "definitions": "The permittivity is along the film's normal. For a film of thickness t, 1/C per area is t/(ε ε₀) plus this one interface's inverse capacitance, and a capacitor's other interface adds its own. t counts from where the film would begin if all its atoms had the density of its middle, and each Å by which that plane is moved into the film adds 11.29/ε m²/F. A negative value only means that the film acts thinner than t. The added oxide thickness is the same quantity in Å of SiO₂. The electrode's imperfect screening is included. A small part of that, the Fermi level's rise within its bands, was worked out from its levels outside the program. Here t counts from 1.40 Å above the electrode's highest atom. Our DFT code's own output counts t from the input's dielectric_boundary, midway between the two sides, and lacks that small part, so it prints another value.", "with_relaxed_ions": {"method": "r²SCAN+rVV10, on 6×5 k-points with 0.15 eV of Gaussian smearing. A charged sheet over the film draws in 3×10¹² electrons per cm², and the values come from a straight line through the potential's change in the film. The ions relax in its field, at 0 K, with the film free along its normal and in shear but clamped in its plane. Constant forces cancel those that the first relaxation left.", "program": "Our DFT code (PAW, 500 eV)", "known_error": "The permittivity was a median of 4% from measurements at room temperature, on 39 crystals, but four of the five measured above 30 came out 18 to 110% too high. The inverse capacitance failed its check, and in trials on about 40 stacks a thicker film, a tighter relaxation or an electrode's finer k-mesh moved it by up to 0.8 m²/F, but for one that then fell into another structure.", "warnings": ["Some of these results are doubtful; see the notes after them."], "errors_from_the_lines_bend_and_any_leak_alone": {"permittivity": 5.0, "inverse_capacitance_m2_per_F": 0.4}, "static_permittivity": 40.2, "inverse_interface_capacitance_m2_per_F": -1.7, "added_oxide_thickness_A": -0.6, "notes_on_the_results": {"warnings": ["The gate stack's results may be inaccurate because the permittivity varies by 11.4% near the middle of the film. Use a thicker film of one material.", "So high a permittivity rests on a soft mode, and is very sensitive to the lattice and the temperature."]}}, "with_frozen_ions": {"method": "r²SCAN+rVV10, on 6×5 k-points with 0.15 eV of Gaussian smearing. A charged sheet over the film draws in 3×10¹² electrons per cm², and the values come from a straight line through the potential's change in the film. The ions are frozen.", "program": "Our DFT code (PAW, 500 eV)", "known_error": "The permittivity was 5% too high on average, against 36 measured crystals. This inverse capacitance wasn't compared with measurements. A k-mesh twice as fine moved it by up to 0.3 m²/F on ten electrodes. VASP repeated it within 0.5 on five of the six stacks that had a value in both codes.", "errors_from_the_lines_bend_and_any_leak_alone": {"permittivity": 0.04, "inverse_capacitance_m2_per_F": 0.2}, "electronic_permittivity": 5.81, "inverse_interface_capacitance_m2_per_F": -1.9, "added_oxide_thickness_A": -0.7}, "bulk_crystal": {"method": "The dielectric response of the film's bulk crystal in r²SCAN+rVV10, along the film's normal, at 0 K and in a fixed cell", "program": "our DFT code", "known_error": "Against measurements, the electronic value was 5% too high on average (41 crystals). The static one was a median of 5% off (43), but up to 60% too high where a mode is soft, and over three times too high in rutile.", "pressure_at_this_lattice_GPa": 0.1, "static_permittivity": 39.3, "electronic_permittivity": 5.78}, "structure": {"about": "As relaxed above. The first 56 atoms are the film's.", "cell_in_the_plane_A": [[4.868, 0.0], [0.0, 5.545]], "symbols": "O O Nb Nb O O O O O O Nb Nb O O O O Nb Nb O O O O O O Nb Nb O O O O Nb Nb O O O O O O Nb Nb O O O O Nb Nb O O O O O O Nb Nb O O Pt Pt Pt Pt Pt Pt Pt Pt Pt Pt Pt Pt Pt Pt Pt Pt Pt Pt Pt Pt", "positions_A": "2.41 3.28 40.70; 2.08 0.51 40.70; 3.32 1.65 39.91; 1.16 4.42 39.91; 4.56 0.24 39.89; -0.07 3.01 39.89; 1.75 4.54 38.11; 2.74 1.77 38.11; 0.09 0.90 36.78; 4.40 3.67 36.78; 1.07 4.98 36.39; 3.43 2.21 36.39; 1.90 3.11 35.57; 2.59 0.34 35.57; 0.16 4.82 34.48; 4.33 2.05 34.48; 0.99 2.94 33.67; 3.50 0.17 33.66; 1.97 1.48 33.28; 2.52 4.25 33.28; 4.19 0.64 31.94; 0.30 3.41 31.95; 2.52 2.57 30.61; 1.97 5.34 30.61; 3.51 1.11 30.22; 0.99 3.88 30.23; 4.33 4.77 29.41; 0.16 2.00 29.41; 2.60 0.94 28.32; 1.89 3.71 28.32; 3.42 4.60 27.51; 1.07 1.83 27.49; 4.40 3.14 27.12; 0.09 0.37 27.12; 1.76 2.30 25.78; 2.73 5.08 25.78; 0.10 4.24 24.46; 4.41 1.45 24.44; 1.09 2.79 24.05; 3.45 -0.02 24.07; 1.90 0.89 23.25; 2.60 3.67 23.24; 0.17 2.62 22.16; 4.35 -0.19 22.15; 1.03 0.72 21.41; 3.54 3.51 21.26; 1.99 4.82 20.94; 2.52 2.05 20.94; 4.17 3.92 19.54; 0.23 1.19 19.69; 2.46 0.23 18.10; 2.04 2.94 18.15; 3.40 4.21 17.74; 0.92 1.42 17.99; 4.54 2.58 17.08; 0.05 5.37 17.12; 1.60 5.37 6.00; 4.85 2.59 8.28; 0.79 1.21 10.50; 1.62 5.36 12.76; 0.08 5.38 15.03; 1.60 2.59 6.00; 4.85 5.36 8.28; 0.80 3.97 10.53; 1.60 2.61 12.79; 0.02 2.61 15.03; 4.04 1.21 6.00; 2.42 3.98 8.28; 3.22 2.59 10.53; 4.06 1.21 12.74; 2.43 1.24 15.01; 4.04 3.98 6.00; 2.42 1.20 8.28; 3.22 5.36 10.52; 4.04 3.99 12.75; 2.53 4.02 15.14"}, "run_times": ["structure search with the learned potential PET-MAD and D3 (76 atoms): 154 s on 16 vCPUs (AMD EPYC).", "r²SCAN+rVV10 relaxation of the stack in our DFT code (76 atoms): 536 s on 16 vCPUs (AMD EPYC).", "r²SCAN+rVV10 gating of the stack with frozen ions in our DFT code (76 atoms): 445 s on 16 vCPUs (AMD EPYC).", "r²SCAN+rVV10 gating of the stack with relaxed ions in our DFT code (76 atoms): 3,003 s on 32 vCPUs (Intel Xeon).", "r²SCAN+rVV10 dielectric response of the bulk crystal in our DFT code (14 atoms): 146 s on 16 vCPUs (AMD EPYC)."]}